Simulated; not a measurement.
{"formula": "Sc3IrGa3", "space_group": "C2/m", "property": "Mössbauer parameters", "of": {"nucleus": "193Ir"}, "method": {"name": "r²SCAN", "program": "dft", "known_error": "These runs use's own PAW data, which differ from the ground state's."}, "notes": ["Spin–orbit coupling is left out, which can move the gradients at and beside Ir. In our tests it moved some heavy elements' by next to nothing, and Bi's in Bi₂Se₃ by over half."], "values": {"sites": {"Ir": {"isomer_shift_mm_per_s": 1.22, "quadrupole_splitting_mm_per_s": -3.19, "Vzz_1e21_V_per_m2": -19.9, "asymmetry": 0.52, "Vzz_axis": "at 57° to its shortest bond (to Ga)"}}}, "structure": {"cell": {"a": 10.139, "b": 4.003, "c": 13.669, "beta": 108.01}, "sites": [["Sc", "4i", 0.0243, 0, 0.3784], ["Sc", "4i", 0.1073, 0, 0.9243], ["Sc", "4i", 0.2328, 0, 0.2356], ["Ir", "4i", 0.2619, 0, 0.6207], ["Ga", "4i", 0.3623, 0, 0.4659], ["Ga", "4i", 0.389, 0, 0.9257], ["Ga", "4i", 0.4833, 0, 0.7744]], "relaxed_in": "r²SCAN", "starting_structure": "a calculated one from the Alexandria database"}, "ground_state": {"method": "r²SCAN", "program": "dft", "energy_above_hull_meV_per_atom": 42, "magnetic_order": "none"}, "notes_on_the_results": {"notes": ["The parameters are for atoms at rest. Velocities are for the γ ray of 73 keV. The splitting has the sign of eQVzz, for the ground level's tabulated quadrupole moment Q of +751 mb (Stone, IAEA, INDC(NDS)-0833, 2021).", "By Löwdin's projections in the DFT code, Ir's d orbitals hold 8.12 electrons, and dxy + dx²−y² − (dxz + dyz)/2 − dz² is +0.07, with z along the axis of Vzz. These counts move charge from anions to cations, so they compare only between sites with like neighbours, and to about 0.03 electron. A positive imbalance makes Vzz more positive, but uneven p orbitals, which aren't counted, often outweigh it.", "The isomer shift is against Ir metal, from the density at the nucleus by a straight line that is fitted to the measured shifts of 7 sites. So few sites make the known error itself unsure, and five of them are complex ions, which we calculated in salts of our own choice."]}, "run_times": {"this_property": ["r²SCAN single point with electric field gradients (14 atoms, 800 k-points): 88 s on 16 vCPUs (Intel Xeon).", "r²SCAN single point with electric field gradients on a coarser k-mesh as a check (14 atoms, 400 k-points): 2.3 min on 4 vCPUs (Intel Xeon).", "r²SCAN single point (14 atoms, 400 k-points): 16 s on 16 vCPUs (AMD EPYC).", "Together these used 37 vCPU-minutes."]}}